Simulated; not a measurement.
{"formula": "KTl2PuF6", "space_group": "P-1", "property": "relaxed structure and formation energy", "method": {"name": "r²SCAN+U (U = 1 eV on Pu)", "program": "dft", "known_error": "On 18 oxides and halides of Np and Pu in our tests, each left out of the fit of its elements' energies, it missed measured formation enthalpies by 0.04 eV per atom on average, but, partly against estimated enthalpies, it put some halides 0.05 to 0.27 too low."}, "notes": ["A learned potential took the relaxation's first steps, and DFT finished it. No distortion of lower symmetry was looked for, except any that an order of spins or orbitals brings, so the crystal may be unstable against one.", "The values with spin–orbit coupling rest on a further run, with no atom moved and the spins started along c. All the others leave it out.", "The hull is built from a list of measured and predicted phases of these elements, in the same method. Most of those were relaxed by a learned potential and then loosely by DFT, which in a few left the potential's cell as it was.", "The energies of the metals with a U, and of O₂, F₂ and Cl₂, each have a shift that is fitted to measured formation enthalpies.", "The density takes Pu's mass number as 244.", "A label such as F1 counts that element's sites, in the structure's order.", "The formation energy is relative to bcc K, hcp Tl, Pu's fitted energy and F₂'s fitted energy.", "Our list of phases has no other structure of this formula, so none was compared.", "The moments on plutonium are the spins alone, without the orbital moment, which opposes the spin and is usually as large or larger. The real moments on plutonium, and their order, may be quite different, or they may vanish. With five 5f electrons plutonium's real moment is about 1 μB at most, and with six it is zero, so a larger spin here doesn't mean a larger real moment.", "Plutonium has no stable isotope, so this crystal is radioactive.", "Its two gaps alone don't show whether spin–orbit coupling has inverted the bands.", "The formation energy isn't corrected for spin–orbit coupling.", "In our tests on NpO₂ and PuO₂, the gap in r²SCAN+U was 0.9 to 1.4 eV too narrow (against the measured gaps in McCleskey et al., J. Appl. Phys. 113, 013515, 2013).", "With spin–orbit coupling a gap in r²SCAN+U is usually too narrow, unless the bands are inverted, so it needn't be nearer the real one than the gap without.", "r²SCAN+U can choose the wrong magnetic order, or give one to a crystal that really has none."], "caution": "Some of these results are doubtful; see the notes after them.", "structure": {"cell": {"a": 6.452, "b": 6.582, "c": 6.627, "alpha": 61.99, "beta": 61.13, "gamma": 61.38}, "sites": [["K", "1a", 0, 0, 0], ["Tl", "2i", 0.2625, 0.2763, 0.2162], ["Pu", "1h", 0.5, 0.5, 0.5], ["F", "2i", 0.1834, 0.3538, 0.804], ["F", "2i", 0.2921, 0.8317, 0.6284], ["F", "2i", 0.3394, 0.6566, 0.1898]], "relaxed_in": "r²SCAN+U (U = 1 eV on Pu)", "before_relaxation": {"source": "a calculated one from the Alexandria database", "space_group": "C2/m", "cell": {"a": 11.647, "b": 6.676, "c": 6.821, "beta": 125.49}, "sites": [["K", "2a", 0, 0, 0], ["Tl", "4i", 0.2505, 0, 0.72], ["Pu", "2d", 0, 0.5, 0.5], ["F", "4i", 0.2756, 0, 0.1639], ["F", "8j", 0.0731, 0.2662, 0.3431]]}}, "values": {"formation_energy_eV_per_atom": -2.98, "energy_above_hull_meV_per_atom": 75, "band_gap_eV": 0.97, "gap_is_direct": false, "least_direct_gap_eV": 1.02, "density_g_per_cm3": 6.51, "volume_Å3_per_atom": 20.57, "magnetic_order": "ferromagnetic", "kind_of_order_is_decided_in_this_method": false, "net_moment_μB_per_formula_unit": 5.0, "band_gap_with_spin_orbit_eV": 0.44, "dimensions_of_bonding": 3, "is_polar": false, "nearest_neighbours_Å": {"Pu–F": 2.26, "K–F": 2.59, "Tl–F": 2.69}, "neighbours": {"K": "6 F (2 at 2.59, 2 at 2.61 and 2 at 2.63 Å) [KF₆ octahedron, angles 81 to 99°]", "Tl": "6 F at 2.69 to 3.17 Å [1 more F at 3.54 Å]", "Pu": "6 F (2 at 2.26, 2 at 2.29 and 2 at 2.33 Å) [PuF₆ octahedron, angles 83 to 97°]", "F1": "1 Pu at 2.29 Å, 1 K at 2.61 Å and 2 Tl at 2.75 and 2.79 Å", "F2": "1 Pu at 2.26 Å, 1 K at 2.63 Å and 2 Tl at 2.92 and 3.17 Å", "F3": "1 Pu at 2.33 Å, 1 K at 2.59 Å and 2 Tl at 2.69 and 2.71 Å"}, "shortest_distances_of_other_pairs_Å": {"K–Tl": 3.95, "Tl–Pu": 3.95}, "lowest_mixture_of_other_formulas": [{"formula": "KPuF4", "space_group": "Pnma", "share_of_atoms": 0.6, "formation_energy_eV_per_atom": -3.829, "structure_is_by_analogy": true}, {"formula": "TlF", "space_group": "Pbcm", "share_of_atoms": 0.4, "formation_energy_eV_per_atom": -1.893, "structure_is_from": "the Materials Project"}], "energy_above_that_mixture_meV_per_atom": 75}, "notes_on_the_results": {"notes": ["The lowest orders that were compared lie within 1 meV per magnetic atom of each other, so in this method the crystal would order only below about 10 K, if at all, unless other pairs of spins couple more strongly.", "The crystal's relaxation began in space group C2/m with 10 atoms in the primitive cell, and didn't keep that symmetry.", "Through its 6 F, Tl shares edges with 3 Tl and 2 Pu, and corners with 2 Pu. Through its 6 F, Pu shares edges with 4 Tl, and corners with 4 Tl. That count leaves out K.", "The magnetic order is undecided, since the lowest states are too close to rank with confidence.", "The gap depends on the order: in r²SCAN+U and on the same k-points, another state, with opposed spins and no net moment, has a gap that is 0.05 eV wider.", "Occupations of the f shells' natural orbitals, out of 1 for each spin, with U = 1 eV on Pu: Pu, majority 0.99 × 5, 0.07, 0.06 and minority 0.05, 0.04, 0.03, 0.02 × 2, 0.01, 0.00. These 5f orbitals are found without spin–orbit coupling, which would mix them, so the real states are combinations of them.", "The electrons with a U may settle in several states, and this is the lowest that a search found in this cell. The orbitals with a U have less symmetry than the starting structure, and the atoms were free to follow. An order of f orbitals can distort a crystal far more here than it really does.", "The band gap is indirect, from Γ to the zone-boundary point k = (0, 0.5, 0.5). Both edges of the gap belong to the majority spin. The least direct gap within one spin lies at the zone-boundary point k = (0, 0.5, 0.5). Here k is in the reciprocal axes of the conventional cell."]}, "run_times": {"relaxation_and_ground_state": ["The learned potential PET-OMat, first guess at the structure, which DFT may not use (10 atoms): 17 s on 4 vCPUs (AMD EPYC).", "r²SCAN+U single point, 6 runs (10 atoms, spin-polarised): from 20 s (3×3×3 k-mesh, light settings) to 82 s (48 k-points) on 4 vCPUs, summing to 4.9 min.", "r²SCAN+U single point, 16 runs (spin-polarised): from 14 s (10 atoms, 108 k-points, light settings) to 2.0 min (10 atoms, 6×6×6 k-mesh) on 16 vCPUs, summing to 11 min.", "r²SCAN+U search for the lowest filling of the orbitals, 3 runs (10 atoms, spin-polarised, light settings): from 59 s to 87 s (both of those: 3×3×3 k-mesh) on 4 vCPUs (Intel Xeon), summing to 3.8 min.", "r²SCAN+U relaxation, 5 runs (spin-polarised): from 45 s (10 atoms, 48 k-points, 4 steps) to 10 min (10 atoms, 96 k-points, 23 steps) on 16 vCPUs, summing to 17 min.", "r²SCAN+U single point with band energies, 3 runs (10 atoms, spin-polarised): from 11 s (4×4×4 k-mesh, bands at 16 k-points) to 76 s (6×6×6 k-mesh, bands at 14 k-points) on 16 vCPUs, summing to 2.0 min.", "r²SCAN+U+SOC single point with band energies, 2 runs (10 atoms, 4×4×4 k-mesh): 2.0 min (with a search for the band edges over many further k-points) and 2.7 min (bands at 16 k-points) on 16 vCPUs.", "Together these used 9.8 vCPU-hours."]}}